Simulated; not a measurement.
{"formula": "Pd8Au2Te", "space_group": "C2/m", "property": "orbital make-up of the electronic states", "method": {"name": "r²SCAN, with Löwdin's projections of the states", "program": "our DFT code", "known_error": "In our tests on 61 crystals, our DFT code and VASP agreed within 0.05 eV on a centre and 1 point on a share nine times in ten, but another choice of orbitals often changes a share by 10 to 60% of itself, and typically moves a centre by 0.1 eV, or by 0.3 for an early metal's d and 0.7 for a metal's p."}, "notes": ["Our DFT code projects the states on free atoms' orbitals, made orthogonal by Löwdin's method, and our own script averages over energy, so counts and shares are approximate.", "A shell's centre is the mean energy of the middle 80% of its filled states, over all its element's atoms, and its marks are the means around their 10% and 90% points. Its count includes its share of the bonds, so a formally empty shell has one too.", "Energies are from the Fermi level, and states are counted down to −12 eV, or −17 for Te 5s and Te 5p. A shell may have gaps between its marks, so its centre is a mean and needn't be a level. Weight in a distant band can pull a mark far out, and the centre too.", "Densities of states are of both spins, and are converged to about 5%, except beside narrow peaks and in dips. Those at the Fermi level are averaged over about 0.1 eV, so beside a steep edge they take in its tail.", "The rest of the states lies in shells that aren't named, such as most elements' outer s, or in no orbital, as between the atoms. Most metals' empty p shells aren't projected on, so their neighbours' counts and shares take in part of that weight.", "These states are calculated without spin–orbit coupling, which would split Au 5d and Te 5p."], "structure": {"cell": {"a": 14.291, "b": 4.115, "c": 6.121, "beta": 103.31}, "sites": [["Pd", "4i", 0.0899, 0, 0.4516], ["Pd", "4i", 0.178, 0, 0.9088], ["Pd", "4i", 0.3579, 0, 0.8154], ["Pd", "4i", 0.4579, 0, 0.2704], ["Au", "4i", 0.2753, 0, 0.3596], ["Te", "2a", 0, 0, 0]], "relaxed_in": "r²SCAN", "starting_structure": "a calculated one from the Alexandria database"}, "values": {"filled_shells": {"Pd 4d": {"electrons_per_atom": 9.4, "centre_eV": -2.39, "lower_mark_eV": -4.7, "upper_mark_eV": -0.6}, "Au 5d": {"electrons_per_atom": 9.7, "centre_eV": -3.99, "lower_mark_eV": -5.5, "upper_mark_eV": -1.4}, "Te 5s": {"electrons_per_atom": 1.7, "centre_eV": -12.7, "lower_mark_eV": -13.4, "upper_mark_eV": -4.5}, "Te 5p": {"electrons_per_atom": 3.7, "centre_eV": -5.52, "lower_mark_eV": -6.8, "upper_mark_eV": -1.7}}, "states_at_the_fermi_level_per_eV_per_atom": 0.53, "mean_states_per_eV_per_atom_in_ranges_from_the_fermi_level": {"−1.5 to 0 eV": 1.62, "−0.3 to 0 eV": 0.96, "0 to 0.3 eV": 0.45, "0 to 1.5 eV": 0.37}, "shares_at_the_fermi_level_percent": {"Pd 4d": 71, "Te 5p": 8, "Au 5d": 5, "Te 5s": 2, "the rest": 14}, "states_at_the_fermi_level_per_eV_per_atom_of_its_element": {"Pd 4d": 0.52, "Au 5d": 0.16, "Te 5s": 0.1, "Te 5p": 0.49}}, "ground_state": {"method": "r²SCAN", "program": "our DFT code", "energy_above_hull_meV_per_atom": 6, "magnetic_order": "none"}, "notes_on_the_results": {"notes": ["Within 1.5 eV of the Fermi level the density of states, per eV and atom and averaged over about 0.1 eV, is highest (1.97) at −1.25 eV. Within 1.5 eV of the Fermi level it is lowest (0.29) at +0.95 eV."]}, "run_times": {"this_property": ["Our DFT code, r²SCAN single point with density of states (11 atoms, 486 k-points, 3,179-point k-mesh for the density of states): 84 s on 16 vCPUs (AMD EPYC)."]}}